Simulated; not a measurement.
{"material": "amorphous Ti₆₁W₁₈Co₁₅Mo₆", "nominal_atomic_percent": {"Co": 15.0, "Mo": 6.0, "Ti": 61.0, "W": 18.0}, "how_its_cells_were_made": "The learned potential PET-OMat-S 1.0 cooled 6 melts of about 100 atoms (starting temperature 2000 to 2200 K) at 16 to 47 K/ps, with its pressure corrected to DFT's, to 45% of their starting temperature, and then to 300 K in a few ps. VASP, in r²SCAN at one k-point, with collinear spin from a ferromagnetic start, then relaxed each glass's atoms and volume at 0 K. So fast a quench leaves more disorder than a real glass has, and the composition may really crystallise or unmix.", "cell": "Number 3 of 6. One cell's values scatter about the glass's.", "atoms_in_the_cell": {"Co": 14, "Mo": 6, "Ti": 60, "W": 18}, "structure": {"method": "A learned potential's quench, relaxed in r²SCAN by VASP.", "cubic_cell_side_angstrom": 11.555, "positions_angstrom": {"Co": [[9.1, 3.47, 1.42], [2.26, 10.25, 7.4], [4.91, 4.14, 0.79], [5.45, 0.39, 2.1], [3.65, 6.09, 0.06], [2.73, 8.3, 10.81], [6.42, 5.21, 4.1], [11.39, 11.11, 6.29], [6.61, 4.95, 8.97], [1.53, 10.48, 9.87], [11.13, 7.55, 1.84], [6.14, 2.45, 10.3], [1.3, 2.96, 9.53], [7.17, 5.02, 1.69]], "Mo": [[4.78, 9.26, 2.81], [4.0, 4.7, 5.0], [10.5, 2.65, 3.35], [2.78, 8.01, 1.86], [10.17, 4.59, 5.39], [9.27, 8.53, 3.45]], "Ti": [[9.11, 5.74, 3.01], [0.35, 1.92, 5.46], [4.41, 4.09, 10.06], [11.1, 5.27, 9.79], [1.83, 11.45, 4.91], [7.35, 0.12, 6.23], [1.25, 6.59, 0.24], [0.11, 3.95, 7.37], [1.59, 6.05, 6.61], [5.21, 7.03, 5.17], [6.36, 0.25, 8.91], [1.46, 2.51, 2.58], [3.53, 7.79, 7.26], [9.76, 9.42, 5.88], [2.63, 3.14, 7.31], [3.6, 1.3, 9.54], [5.31, 3.14, 3.0], [0.25, 0.35, 2.11], [1.59, 1.06, 11.26], [0.58, 9.39, 3.5], [8.56, 7.1, 9.66], [8.65, 10.31, 10.51], [11.13, 6.88, 4.61], [0.98, 0.75, 8.15], [1.36, 8.13, 8.88], [7.45, 10.26, 2.51], [4.8, 6.21, 2.35], [8.04, 3.54, 3.75], [5.21, 8.4, 0.49], [4.54, 7.06, 9.65], [9.1, 0.87, 1.51], [8.32, 6.95, 5.48], [9.91, 11.55, 4.14], [10.96, 2.93, 0.3], [5.02, 11.51, 4.44], [6.02, 2.43, 5.48], [2.3, 6.85, 4.11], [3.92, 9.94, 9.24], [7.75, 2.62, 8.25], [6.86, 2.56, 1.05], [6.6, 7.07, 7.68], [2.91, 4.67, 2.37], [3.31, 2.21, 4.6], [8.18, 8.1, 0.65], [9.28, 2.27, 6.1], [8.34, 4.14, 10.6], [1.14, 9.69, 0.62], [6.91, 7.46, 2.95], [2.22, 5.51, 9.18], [2.02, 3.9, 11.52], [10.77, 8.35, 10.75], [10.52, 7.13, 7.5], [6.27, 11.37, 0.09], [9.77, 5.94, 0.46], [6.9, 9.29, 5.1], [3.64, 10.67, 0.24], [3.97, 1.92, 0.9], [7.0, 4.72, 6.27], [0.16, 5.03, 2.34], [3.35, 9.35, 5.03]], "W": [[6.4, 6.02, 11.28], [10.39, 2.58, 9.14], [9.09, 4.92, 7.88], [5.37, 9.82, 7.14], [7.44, 1.1, 3.68], [4.41, 5.32, 7.5], [10.88, 11.54, 10.79], [10.94, 9.81, 8.46], [1.3, 4.29, 4.71], [3.97, 0.51, 6.88], [0.86, 8.69, 6.13], [5.16, 2.78, 7.83], [9.41, 0.28, 8.11], [8.06, 9.45, 7.85], [6.48, 9.0, 9.85], [2.85, 11.15, 2.57], [10.14, 9.97, 1.42], [8.5, 1.48, 10.57]]}}, "density": {"method": "The volume that VASP's r²SCAN gave after the learned potential's quench.", "known_error": "Against 31 measured amorphous metals it was 3% high on average, and its root-mean-square error in a change was 9%.", "g_per_cm3": 8.16}}